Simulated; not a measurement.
{"formula": "TiRuRhZn", "space_group": "F-43m", "property": "optical response and colour of a metal", "method": {"name": "r²SCAN", "program": "dft", "known_error": "In our tests on 21 metals, its reflectance near 633 nm missed the measured one by 4 percentage points in the median, but by 19 to 28 in copper, TiN and AuAl₂, and in an earlier test by 38 in VN."}, "notes": ["The spectrum is that of independent particles, without local fields or spin–orbit coupling. The free electrons' damping isn't calculated, but taken as 0.1 eV. The transitions between bands are smeared by 0.1 eV, and their lifetimes, which would smooth peaks and dips, are left out.", "A reflectance is a flat surface's at normal incidence, and the colour is that of its mirror reflection in daylight. They and ε are means over polarisations. The film is free-standing and has that mean ε, and the sunlight is AM1.5G. The sphere is far smaller than the wavelength, and a value for a range is a mean over photon energy. The dip is the lowest clear local minimum from 390 to 750 nm, and its place is only rough.", "The lowest plasmon is taken as the first energy at which ε₁ rises through zero with an ε₂ under 2, or under 5 if that zero is sharp. The strongest peak of energy loss can lie far higher. Over 8 eV ε₁ often grazes zero, so the plasmon can be many eV wide, and another zero could have counted. Its energy hasn't been tested against measurement."], "values": {"unscreened_plasma_energy_of_free_electrons_eV": 4.82, "lowest_plasmon_eV": 12.83, "interband_onset_eV": null, "reflectance_percent": {"450 nm": 57, "550 nm": 50, "633 nm": 51, "650 nm": 52}, "permittivity_at_633_nm": {"ε1": 7.0, "ε2": 21}, "dip_in_reflectance": {"wavelength_nm": 580, "reflectance_percent": 49}, "interband_ε2": {"0.5 eV": 89, "0.75 eV": 37, "1 eV": 10, "1.25 eV": 14, "1.5 eV": 24, "2 eV": 20, "3 eV": 32, "5 eV": 9.0}, "colour_CIELAB": {"L*": 76, "a*": 3, "b*": -7, "C*": 7}, "sunlight_absorbed_by_an_opaque_piece_percent": 43, "daylight_through_a_10_nm_film_percent": 20, "absorption_of_a_small_sphere_in_water_um2_per_um3": {"400 to 700 nm": 8.0, "700 to 1350 nm": 5.4}, "mean_interband_ε2_from_800_to_2500_nm": 27}, "structure": {"cell": {"a": 6.051}, "sites": [["Ti", "4a", 0, 0, 0], ["Ru", "4c", 0.25, 0.25, 0.25], ["Rh", "4d", 0.75, 0.75, 0.75], ["Zn", "4b", 0.5, 0.5, 0.5]], "relaxed_in": "r²SCAN", "starting_structure": "a calculated one from the Alexandria database"}, "ground_state": {"method": "r²SCAN", "program": "dft", "energy_above_hull_meV_per_atom": 52, "magnetic_order": "none"}, "notes_on_the_results": {"notes": ["The mean ε₁ first rises through zero at 1.12 eV, but with an ε₂ of 11 that is too damped to count as a plasmon. The lowest zero that is sharp, or has little loss, is the plasmon at 12.83 eV.", "Up to 8 eV, the mean ε₂ of the transitions between bands has local peaks of 27 at 1.6 eV and 33 at 3.0 eV. It is already over 1 at 0.3 eV, the lowest energy that is looked at, so no onset is given. A clear window, in which it stays under 1 just above the plasmon, is looked for only where the plasmon lies under 5 eV.", "Between 0.5 and 5 eV, a small sphere of it in water absorbs with its most prominent peak at 1.09 eV, where its cross-section for each volume is 11 μm² per μm³ and ε is −3.1 + 11i. By 5 eV that cross-section has risen further, to 54. The sphere's plasmon needs ε₁ near −3.5 and a small ε₂."]}, "run_times": {"this_property": ["r²SCAN single point with independent-particle optics (4 atoms, 10×10×10 k-mesh, 62 bands, k·p interpolation between the k-points): 38 s on 4 vCPUs (Intel Xeon)."]}}